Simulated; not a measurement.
{"formula": "Y4Te3Se", "space_group": "Cmmm", "property": "Bader charges", "method": {"name": "r²SCAN+rVV10, with Bader's analysis of the density", "program": "our DFT code", "known_error": "In our tests on over 100 crystals, our DFT code's and VASP's mean charges of an element differed by 0.01 e in the median, and by about 0.3 e at most, in perchlorates, where our DFT code's match a calculation with all the electrons."}, "notes": ["Sites are numbered by element in the order of the structure's list, and are given only where an element's atoms differ by 0.05 e or more.", "A Bader charge is not an oxidation state: in a salt it's usually smaller, and in an alloy it also counts how the atoms share the space.", "Our own script averages the atoms' charges, and gives any maximum of the density on a bond between two like atoms of a non-metal or metalloid to those atoms.", "Electrons between the atoms, as in an electride, count as an atom's unless the density has a maximum there.", "The values leave out spin–orbit coupling."], "values": {"mean_charges_e": {"Y": 1.63, "Te": -1.55, "Se": -1.86}, "charges_of_unlike_sites_e": {"Te1": -1.45, "Te2": -1.6}, "mean_basin_volumes_Å3": {"Y": 17.1, "Te": 40.3, "Se": 32.4}}, "structure": {"cell": {"a": 8.592, "b": 12.114, "c": 4.261}, "sites": [["Y", "4g", 0.2212, 0, 0], ["Y", "4j", 0, 0.2325, 0.5], ["Te", "2c", 0.5, 0, 0.5], ["Te", "4e", 0.25, 0.25, 0], ["Se", "2d", 0, 0, 0.5]], "relaxed_in": "r²SCAN+rVV10", "starting_structure": "a calculated one from the Alexandria database"}, "ground_state": {"method": "r²SCAN+rVV10", "program": "our DFT code", "energy_above_hull_meV_per_atom": 45, "magnetic_order": "none"}, "run_times": {"this_property": ["Our DFT code, r²SCAN+rVV10 single point with Bader charges (8 atoms, 384 k-points): 35 s on 4 vCPUs (AMD EPYC)."]}}